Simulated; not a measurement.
{"formula": "K2TlTaTe4", "space_group": "I-4", "property": "relaxed structure and formation energy", "method": {"name": "r²SCAN+rVV10", "program": "our DFT code"}, "notes": ["A learned potential took the relaxation's first steps, and DFT finished it. No distortion of lower symmetry was looked for, except any that an order of spins or orbitals brings, so the crystal may be unstable against one.", "The values with spin–orbit coupling rest on a further run, with no atom moved. All the others leave it out. In our tests on six compounds, our DFT code and VASP differed by 0.01 eV per atom on average in the coupling's effect on the formation energy.", "The hull is built from a list of measured and predicted phases of these elements, in the same method. Most of those were relaxed by a learned potential and then loosely by DFT, which in a few left the potential's cell as it was.", "In our tests the cohesive energies of 22 transition metals missed by 0.4 eV per atom on average, and a compound carries its elements' errors in proportion.", "Without spin–orbit coupling, which lowers free atoms of Tl, Pb, Bi and Po, the cohesive energy is too high.", "A label such as K1 counts that element's sites, in the structure's order.", "The formation energy is relative to bcc K, hcp Tl, bcc Ta and trigonal Te.", "Our list of phases has no other structure of this formula, so none was compared.", "The gap in r²SCAN+rVV10 is typically 20 to 30% too narrow, by our tests."], "structure": {"cell": {"a": 8.805, "c": 8.564}, "sites": [["K", "2a", 0, 0, 0], ["K", "2c", 0, 0.5, 0.25], ["Tl", "2b", 0, 0, 0.5], ["Ta", "2d", 0, 0.5, 0.75], ["Te", "8g", 0.1706, 0.3196, 0.5828]], "relaxed_in": "r²SCAN+rVV10", "before_relaxation": {"source": "a calculated one from the Alexandria database", "space_group": "I-4", "cell": {"a": 8.94, "c": 8.846}, "sites": [["K", "2a", 0, 0, 0], ["K", "2c", 0, 0.5, 0.25], ["Tl", "2b", 0, 0, 0.5], ["Ta", "2d", 0, 0.5, 0.75], ["Te", "8g", 0.1666, 0.3215, 0.5837]]}}, "values": {"formation_energy_eV_per_atom": -0.642, "energy_above_hull_meV_per_atom": 109, "cohesive_energy_eV_per_atom": 3.46, "band_gap_eV": 1.25, "gap_is_direct": false, "least_direct_gap_eV": 1.45, "density_g_per_cm3": 4.87, "volume_Å3_per_atom": 41.5, "magnetic_order": "none", "formation_energy_with_spin_orbit_eV_per_atom": -0.628, "band_gap_with_spin_orbit_eV": 1.18, "least_direct_gap_with_spin_orbit_eV": 1.31, "dimensions_of_bonding": 3, "is_polar": false, "nearest_neighbours_Å": {"Ta–Te": 2.61, "Tl–Te": 3.27, "K–Te": 3.38}, "neighbours": {"K1": "4 Te at 3.38 Å [KTe₄, with angles of 93 and 156°]", "K2": "8 Te (4 at 3.59 and 4 at 4.29 Å) and 2 Ta at 4.28 Å [KTe₈ triangular dodecahedron]", "Tl": "4 Te at 3.27 Å [TlTe₄, with angles of 93 and 155°]", "Ta": "4 Te at 2.61 Å [TaTe₄ tetrahedron, angles 107 to 114°]", "Te": "1 Ta at 2.61 Å, 1 Tl at 3.27 Å and 3 K (1 at 3.38, 1 at 3.59 and 1 at 4.29 Å)"}, "lowest_mixture_of_other_formulas": [{"formula": "K3TaTe4", "space_group": "Pnma", "share_of_atoms": 0.667, "formation_energy_eV_per_atom": -0.943, "structure_is_by_analogy": true}, {"formula": "Tl5Te3", "space_group": "I4/mcm", "share_of_atoms": 0.2, "formation_energy_eV_per_atom": -0.338, "structure_is_from": "the Materials Project"}, {"formula": "TaTe2", "space_group": "C2/m", "share_of_atoms": 0.113, "formation_energy_eV_per_atom": -0.428, "structure_is_from": "the Materials Project"}, {"formula": "TaTe4", "space_group": "P4/ncc", "share_of_atoms": 0.021, "formation_energy_eV_per_atom": -0.297, "structure_is_from": "the Materials Project"}], "energy_above_that_mixture_meV_per_atom": 109}, "notes_on_the_results": {"notes": ["Through its 4 Te, Tl shares corners with 4 Ta. Through its 4 Te, Ta shares corners with 4 Tl. That count leaves out K.", "No moments survive from a start with parallel spins.", "The band gap is indirect, from Γ to the zone-boundary point k = (1, 0, 0). The least direct gap lies at the zone-boundary point k = (1, 0, 0). Here k is in the reciprocal axes of the conventional cell."], "on_the_method": {"known_error": "On compounds with a large volume per atom in our tests, it missed measured formation enthalpies by 0.06 eV per atom and volumes by 1.7% on average. Its competing phases and elements may have used any of our builds. Put on one zero, their energies agreed within 0.13 meV per atom in nine of ten, but about one magnetic run in fifty ended in another state."}}, "run_times": {"relaxation_and_ground_state": ["The learned potential PET-MAD, first guess at the structure, which DFT may not use (8 atoms): 12 s on 4 vCPUs (AMD EPYC).", "Our DFT code, r²SCAN+rVV10 single point, 2 runs (8 atoms, 3×3×3 k-mesh): 12 s and 20 s (spin-polarised) on 4 vCPUs (Intel Xeon).", "Our DFT code, r²SCAN+rVV10 relaxation (8 atoms, 3×3×3 k-mesh, 6 steps): 19 s on 4 vCPUs (Intel Xeon).", "Our DFT code, r²SCAN+rVV10 relaxation (8 atoms, 108 k-points, 4 steps): 14 s on 16 vCPUs (Intel Xeon).", "Our DFT code, r²SCAN+rVV10 single point with band energies, 2 runs (8 atoms, 3×3×3 k-mesh): 14 s (bands at 6 k-points) and 25 s (bands at 44 k-points) on 4 vCPUs (Intel Xeon).", "Our DFT code, r²SCAN+rVV10+SOC single point with band energies (8 atoms, 3×3×3 k-mesh, bands at 9 k-points): 21 s on 16 vCPUs (Intel Xeon).", "Together these used 16 vCPU-minutes."]}}